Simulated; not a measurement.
{"formula": "La5Co2Zn2", "space_group": "Cmce", "property": "magnetic ground state among collinear orders", "method": {"name": "r²SCAN", "program": "dft", "known_error": "On metals of V to Ni other than oxides and halides in our tests, it told rightly whether a magnet has a net moment or is an antiferromagnet in 82 of 96, made strong magnets' net moments 14% too large on average, and gave moments to 13 of 22 that have no magnetic order. Its competing phases and elements may have used any of our builds. Put on one zero, their energies agreed within 0.13 meV per atom in nine of ten, but about one magnetic run in fifty ended in another state."}, "notes": ["r²SCAN puts the magnetic metals Cr, Fe and Co too low in energy beside many of their compounds, so one that has been made can seem unstable, most of all where that element is among its competing phases."], "values": {"magnetic_order": "none", "kind_of_order_is_decided_in_this_method": true, "net_moment_μB_per_formula_unit": 0.0}, "structure": {"cell": {"a": 15.549, "b": 6.738, "c": 8.935}, "sites": [["La", "4a", 0, 0, 0], ["La", "16g", 0.1224, 0.1306, 0.323], ["Co", "8f", 0, 0.1399, 0.6016], ["Zn", "8d", 0.2063, 0, 0]], "relaxed_in": "r²SCAN", "starting_structure": "a calculated one from the Alexandria database"}, "ground_state": {"method": "r²SCAN", "program": "dft", "energy_above_hull_meV_per_atom": 128}, "notes_on_the_results": {"notes": ["No lower state came from starting with parallel or opposed spins."]}}